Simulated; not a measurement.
{"formula": "Bi2W2O9", "space_group": "Pbcn", "property": "infrared spectrum", "method": {"name": "r²SCAN, from the harmonic vibrations at Γ and the Born charges", "program": "dft", "known_error": "In our tests of r²SCAN on 200 measured infrared and Raman lines of 41 crystals, half of the frequencies were within 1.6% and nine in ten within 7%, soft ones worst, but no intensity was compared with a measurement."}, "notes": ["By symmetry, the optical modes are 19Ag + 20B1g + 19B2g + 20B3g, seen in Raman spectra alone; 19B1u + 18B2u + 19B3u, seen in infrared spectra alone; and 19Au, seen in neither.", "Only a few kinds of bond are examined in naming a mode's motion, so it may also stretch others.", "The lines are at their harmonic, transverse frequencies. Stability away from Γ wasn't calculated. Intensities are areas, averaged over directions and for a mole of the formula as it's written. A relative one has the largest as 100, and is null where symmetry forbids the line. Brackets give the direction of the field that is absorbed. Only the main shares of the kinetic energy are given.", "The values leave out spin–orbit coupling."], "structure": {"cell": {"a": 23.836, "b": 5.436, "c": 5.458}, "sites": [["Bi", "8d", 0.1963, 0.2282, 0.1342], ["W", "8d", 0.0764, 0.2543, 0.6666], ["O", "4c", 0, 0.6911, 0.25], ["O", "8d", 0.0655, 0.0424, 0.4254], ["O", "8d", 0.0879, 0.4694, 0.9937], ["O", "8d", 0.1515, 0.1809, 0.7268], ["O", "8d", 0.2498, 0.012, 0.4141]], "relaxed_in": "r²SCAN", "starting_structure": "a measured one from the Crystallography Open Database"}, "values": {"infrared_active_lines": 56, "strongest_line_cm-1": 713, "its_intensity_km_per_mol": 3179, "total_intensity_km_per_mol": 21133, "highest_polar_longitudinal_frequency_cm-1": 1011, "lines": [{"frequency_cm-1": 28, "symmetry": "B3g", "relative_intensity": null, "raman_active": true, "kinetic_energy": "Bi 84%"}, {"frequency_cm-1": 28, "symmetry": "Ag", "relative_intensity": null, "raman_active": true, "kinetic_energy": "Bi 80%"}, {"frequency_cm-1": 37, "symmetry": "B3u (∥ a)", "relative_intensity": 0, "raman_active": false, "kinetic_energy": "W 76%, O 21%"}, {"frequency_cm-1": 41, "symmetry": "B1u (∥ c)", "relative_intensity": 2, "raman_active": false, "kinetic_energy": "W 52%, Bi 32%, O 16%"}, {"frequency_cm-1": 43, "symmetry": "Au", "relative_intensity": null, "raman_active": false, "kinetic_energy": "W 78%, O 21%"}, {"frequency_cm-1": 48, "symmetry": "B2g", "relative_intensity": null, "raman_active": true, "kinetic_energy": "Bi 49%, W 37%"}, {"frequency_cm-1": 49, "symmetry": "B2u (∥ b)", "relative_intensity": 4, "raman_active": false, "kinetic_energy": "Bi 57%, W 34%"}, {"frequency_cm-1": 52, "symmetry": "B1g", "relative_intensity": null, "raman_active": true, "kinetic_energy": "Bi 81%, O 18%"}, {"frequency_cm-1": 62, "symmetry": "B1u (∥ c)", "relative_intensity": 0, "raman_active": false, "kinetic_energy": "W 48%, Bi 36%, O 16%"}, {"frequency_cm-1": 63, "symmetry": "Au", "relative_intensity": null, "raman_active": false, "kinetic_energy": "Bi 96%"}, {"frequency_cm-1": 64, "symmetry": "B3u (∥ a)", "relative_intensity": 11, "raman_active": false, "kinetic_energy": "Bi 84%"}, {"frequency_cm-1": 64, "symmetry": "B3g", "relative_intensity": null, "raman_active": true, "kinetic_energy": "W 61%, Bi 24%"}, {"frequency_cm-1": 66, "symmetry": "Ag", "relative_intensity": null, "raman_active": true, "kinetic_energy": "W 57%, Bi 25%, O 18%"}, {"frequency_cm-1": 67, "symmetry": "B1g", "relative_intensity": null, "raman_active": true, "kinetic_energy": "W 79%, O 17%"}, {"frequency_cm-1": 72, "symmetry": "B2g", "relative_intensity": null, "raman_active": true, "kinetic_energy": "Bi 73%"}, {"frequency_cm-1": 77, "symmetry": "B3g", "relative_intensity": null, "raman_active": true, "kinetic_energy": "Bi 57%, O 34%"}, {"frequency_cm-1": 79, "symmetry": "B1g", "relative_intensity": null, "raman_active": true, "kinetic_energy": "Bi 95%"}, {"frequency_cm-1": 81, "symmetry": "B3u (∥ a)", "relative_intensity": 6, "raman_active": false, "kinetic_energy": "Bi 60%, W 23%, O 17%"}, {"frequency_cm-1": 83, "symmetry": "Au", "relative_intensity": null, "raman_active": false, "kinetic_energy": "Bi 99%"}, {"frequency_cm-1": 85, "symmetry": "B2g", "relative_intensity": null, "raman_active": true, "kinetic_energy": "Bi 52%, O 27%, W 22%"}, {"frequency_cm-1": 86, "symmetry": "Ag", "relative_intensity": null, "raman_active": true, "kinetic_energy": "O 60%, Bi 28%"}, {"frequency_cm-1": 86, "symmetry": "B2u (∥ b)", "relative_intensity": 0, "raman_active": false, "kinetic_energy": "Bi 87%"}, {"frequency_cm-1": 94, "symmetry": "B1u (∥ c)", "relative_intensity": 0, "raman_active": false, "kinetic_energy": "Bi 86%"}, {"frequency_cm-1": 96, "symmetry": "Ag", "relative_intensity": null, "raman_active": true, "kinetic_energy": "Bi 62%, O 28%"}, {"frequency_cm-1": 98, "symmetry": "B2g", "relative_intensity": null, "raman_active": true, "kinetic_energy": "O 62%, W 22%, Bi 16%"}, {"frequency_cm-1": 104, "symmetry": "B1g", "relative_intensity": null, "raman_active": true, "kinetic_energy": "Bi 76%, O 21%"}, {"frequency_cm-1": 106, "symmetry": "B1u (∥ c)", "relative_intensity": 3, "raman_active": false, "kinetic_energy": "O 86%"}, {"frequency_cm-1": 106, "symmetry": "B3u (∥ a)", "relative_intensity": 0, "raman_active": false, "kinetic_energy": "O 84%"}, {"frequency_cm-1": 106, "symmetry": "Au", "relative_intensity": null, "raman_active": false, "kinetic_energy": "Bi 96%"}, {"frequency_cm-1": 109, "symmetry": "B3g", "relative_intensity": null, "raman_active": true, "kinetic_energy": "O 67%, Bi 24%"}, {"frequency_cm-1": 113, "symmetry": "B1g", "relative_intensity": null, "raman_active": true, "kinetic_energy": "O 58%, Bi 34%"}, {"frequency_cm-1": 137, "symmetry": "B3g", "relative_intensity": null, "raman_active": true, "kinetic_energy": "W 76%"}, {"frequency_cm-1": 140, "symmetry": "Ag", "relative_intensity": null, "raman_active": true, "kinetic_energy": "O 55%, Bi 25%, W 19%"}, {"frequency_cm-1": 142, "symmetry": "B1g", "relative_intensity": null, "raman_active": true, "kinetic_energy": "W 79%, O 16%"}, {"frequency_cm-1": 144, "symmetry": "B2g", "relative_intensity": null, "raman_active": true, "kinetic_energy": "O 75%, W 24%"}, {"frequency_cm-1": 150, "symmetry": "Ag", "relative_intensity": null, "raman_active": true, "kinetic_energy": "O 53%, Bi 41%"}, {"frequency_cm-1": 151, "symmetry": "B1u (∥ c)", "relative_intensity": 3, "raman_active": false, "kinetic_energy": "Bi 64%, O 31%"}, {"frequency_cm-1": 153, "symmetry": "B3u (∥ a)", "relative_intensity": 2, "raman_active": false, "kinetic_energy": "Bi 88%"}, {"frequency_cm-1": 158, "symmetry": "B2g", "relative_intensity": null, "raman_active": true, "kinetic_energy": "Bi 88%"}, {"frequency_cm-1": 159, "symmetry": "B2u (∥ b)", "relative_intensity": 0, "raman_active": false, "kinetic_energy": "Bi 62%, O 25%"}, {"frequency_cm-1": 160, "symmetry": "B3u (∥ a)", "relative_intensity": 6, "raman_active": false, "kinetic_energy": "O 77%, W 19%"}, {"frequency_cm-1": 164, "symmetry": "B2u (∥ b)", "relative_intensity": 0, "raman_active": false, "kinetic_energy": "Bi 39%, O 35%, W 27%"}, {"frequency_cm-1": 164, "symmetry": "B1u (∥ c)", "relative_intensity": 0, "raman_active": false, "kinetic_energy": "O 75%, W 24%"}, {"frequency_cm-1": 164, "symmetry": "B3g", "relative_intensity": null, "raman_active": true, "kinetic_energy": "Bi 87%"}, {"frequency_cm-1": 164, "symmetry": "Au", "relative_intensity": null, "raman_active": false, "kinetic_energy": "O 52%, W 45%"}, {"frequency_cm-1": 183, "symmetry": "Ag", "relative_intensity": null, "raman_active": true, "kinetic_energy": "W 70%, O 29%"}, {"frequency_cm-1": 184, "symmetry": "B2g", "relative_intensity": null, "raman_active": true, "kinetic_energy": "W 68%, O 27%"}, {"frequency_cm-1": 191, "symmetry": "B1g", "relative_intensity": null, "raman_active": true, "kinetic_energy": "W 68%, O 31%"}, {"frequency_cm-1": 193, "symmetry": "B3g", "relative_intensity": null, "raman_active": true, "kinetic_energy": "W 68%, O 31%"}, {"frequency_cm-1": 204, "symmetry": "Ag", "relative_intensity": null, "raman_active": true, "kinetic_energy": "O 59%, W 40%"}, {"frequency_cm-1": 205, "symmetry": "B2g", "relative_intensity": null, "raman_active": true, "kinetic_energy": "O 55%, W 42%"}, {"frequency_cm-1": 210, "symmetry": "B3u (∥ a)", "relative_intensity": 2, "raman_active": false, "kinetic_energy": "W 56%, O 43%"}, {"frequency_cm-1": 210, "symmetry": "B1u (∥ c)", "relative_intensity": 1, "raman_active": false, "kinetic_energy": "O 50%, W 48%"}, {"frequency_cm-1": 215, "symmetry": "B1u (∥ c)", "relative_intensity": 3, "raman_active": false, "kinetic_energy": "O 66%, Bi 29%"}, {"frequency_cm-1": 215, "symmetry": "Ag", "relative_intensity": null, "raman_active": true, "kinetic_energy": "O 65%, Bi 31%"}, {"frequency_cm-1": 218, "symmetry": "B2u (∥ b)", "relative_intensity": 13, "raman_active": false, "kinetic_energy": "W 55%, O 42%"}, {"frequency_cm-1": 225, "symmetry": "Au", "relative_intensity": null, "raman_active": false, "kinetic_energy": "W 68%, O 31%"}, {"frequency_cm-1": 239, "symmetry": "B3g", "relative_intensity": null, "raman_active": true, "kinetic_energy": "O 89%"}, {"frequency_cm-1": 243, "symmetry": "B2u (∥ b)", "relative_intensity": 26, "raman_active": false, "kinetic_energy": "O 63%, W 34%"}, {"frequency_cm-1": 248, "symmetry": "Au", "relative_intensity": null, "raman_active": false, "kinetic_energy": "O 82%, W 18%"}, {"frequency_cm-1": 249, "symmetry": "B2u (∥ b)", "relative_intensity": 8, "raman_active": false, "kinetic_energy": "O 83%, W 16%"}, {"frequency_cm-1": 260, "symmetry": "B2g", "relative_intensity": null, "raman_active": true, "kinetic_energy": "O 93%"}, {"frequency_cm-1": 261, "symmetry": "B3u (∥ a)", "relative_intensity": 0, "raman_active": false, "kinetic_energy": "O 95%"}, {"frequency_cm-1": 263, "symmetry": "B1u (∥ c)", "relative_intensity": 53, "raman_active": false, "kinetic_energy": "O 93%"}, {"frequency_cm-1": 267, "symmetry": "B1g", "relative_intensity": null, "raman_active": true, "kinetic_energy": "O 87%"}, {"frequency_cm-1": 271, "symmetry": "Au", "relative_intensity": null, "raman_active": false, "kinetic_energy": "O 69%, W 30%"}, {"frequency_cm-1": 272, "symmetry": "Ag", "relative_intensity": null, "raman_active": true, "kinetic_energy": "O 93%"}, {"frequency_cm-1": 273, "symmetry": "B3g", "relative_intensity": null, "raman_active": true, "kinetic_energy": "O 91%"}, {"frequency_cm-1": 278, "symmetry": "B2u (∥ b)", "relative_intensity": 11, "raman_active": false, "kinetic_energy": "O 77%, W 21%"}, {"frequency_cm-1": 283, "symmetry": "B3u (∥ a)", "relative_intensity": 23, "raman_active": false, "kinetic_energy": "O 93%"}, {"frequency_cm-1": 294, "symmetry": "B3u (∥ a)", "relative_intensity": 29, "raman_active": false, "kinetic_energy": "O 95%"}, {"frequency_cm-1": 298, "symmetry": "B2g", "relative_intensity": null, "raman_active": true, "kinetic_energy": "O 97%"}, {"frequency_cm-1": 299, "symmetry": "B1g", "relative_intensity": null, "raman_active": true, "kinetic_energy": "O 92%"}, {"frequency_cm-1": 300, "symmetry": "Au", "relative_intensity": null, "raman_active": false, "kinetic_energy": "O 92%"}, {"frequency_cm-1": 301, "symmetry": "B1u (∥ c)", "relative_intensity": 6, "raman_active": false, "kinetic_energy": "O 99%"}, {"frequency_cm-1": 305, "symmetry": "B3g", "relative_intensity": null, "raman_active": true, "kinetic_energy": "O 85%"}, {"frequency_cm-1": 306, "symmetry": "B2u (∥ b)", "relative_intensity": 0, "raman_active": false, "kinetic_energy": "O 94%"}, {"frequency_cm-1": 307, "symmetry": "Ag", "relative_intensity": null, "raman_active": true, "kinetic_energy": "O 88%"}, {"frequency_cm-1": 310, "symmetry": "B1g", "relative_intensity": null, "raman_active": true, "kinetic_energy": "O 85%, W 15%"}, {"frequency_cm-1": 311, "symmetry": "B3g", "relative_intensity": null, "raman_active": true, "kinetic_energy": "O 91%"}, {"frequency_cm-1": 313, "symmetry": "B3u (∥ a)", "relative_intensity": 1, "raman_active": false, "kinetic_energy": "O 85%"}, {"frequency_cm-1": 314, "symmetry": "B1u (∥ c)", "relative_intensity": 16, "raman_active": false, "kinetic_energy": "O 88%"}, {"frequency_cm-1": 314, "symmetry": "Au", "relative_intensity": null, "raman_active": false, "kinetic_energy": "O 86%"}, {"frequency_cm-1": 318, "symmetry": "B2u (∥ b)", "relative_intensity": 33, "raman_active": false, "kinetic_energy": "O 85%, W 15%"}, {"frequency_cm-1": 319, "symmetry": "B2g", "relative_intensity": null, "raman_active": true, "kinetic_energy": "O 81%, W 18%"}, {"frequency_cm-1": 321, "symmetry": "Ag", "relative_intensity": null, "raman_active": true, "kinetic_energy": "O 90%"}, {"frequency_cm-1": 322, "symmetry": "B1g", "relative_intensity": null, "raman_active": true, "kinetic_energy": "O 98%"}, {"frequency_cm-1": 323, "symmetry": "Au", "relative_intensity": null, "raman_active": false, "kinetic_energy": "O 94%"}, {"frequency_cm-1": 326, "symmetry": "B2g", "relative_intensity": null, "raman_active": true, "kinetic_energy": "O 96%"}, {"frequency_cm-1": 329, "symmetry": "B1g", "relative_intensity": null, "raman_active": true, "kinetic_energy": "O 96%"}, {"frequency_cm-1": 329, "symmetry": "B3g", "relative_intensity": null, "raman_active": true, "kinetic_energy": "O 96%"}, {"frequency_cm-1": 333, "symmetry": "B3u (∥ a)", "relative_intensity": 50, "raman_active": false, "kinetic_energy": "O 83%, W 16%"}, {"frequency_cm-1": 340, "symmetry": "B2u (∥ b)", "relative_intensity": 0, "raman_active": false, "kinetic_energy": "O 87%"}, {"frequency_cm-1": 340, "symmetry": "Au", "relative_intensity": null, "raman_active": false, "kinetic_energy": "O 87%"}, {"frequency_cm-1": 341, "symmetry": "B1u (∥ c)", "relative_intensity": 1, "raman_active": false, "kinetic_energy": "O 97%"}, {"frequency_cm-1": 349, "symmetry": "Ag", "relative_intensity": null, "raman_active": true, "kinetic_energy": "O 97%"}, {"frequency_cm-1": 374, "symmetry": "B1u (∥ c)", "relative_intensity": 0, "raman_active": false, "kinetic_energy": "O 99%"}, {"frequency_cm-1": 379, "symmetry": "Ag", "relative_intensity": null, "raman_active": true, "kinetic_energy": "O 99%"}, {"frequency_cm-1": 403, "symmetry": "B3u (∥ a)", "relative_intensity": 0, "raman_active": false, "kinetic_energy": "O 100%"}, {"frequency_cm-1": 403, "symmetry": "B1u (∥ c)", "relative_intensity": 0, "raman_active": false, "kinetic_energy": "O 92%"}, {"frequency_cm-1": 403, "symmetry": "B2u (∥ b)", "relative_intensity": 0, "raman_active": false, "kinetic_energy": "O 94%"}, {"frequency_cm-1": 409, "symmetry": "Au", "relative_intensity": null, "raman_active": false, "kinetic_energy": "O 94%"}, {"frequency_cm-1": 412, "symmetry": "B1u (∥ c)", "relative_intensity": 0, "raman_active": false, "kinetic_energy": "O 96%"}, {"frequency_cm-1": 420, "symmetry": "B2g", "relative_intensity": null, "raman_active": true, "kinetic_energy": "O 82%, W 18%"}, {"frequency_cm-1": 420, "symmetry": "B1g", "relative_intensity": null, "raman_active": true, "kinetic_energy": "O 100%"}, {"frequency_cm-1": 420, "symmetry": "B3g", "relative_intensity": null, "raman_active": true, "kinetic_energy": "O 100%"}, {"frequency_cm-1": 421, "symmetry": "Ag", "relative_intensity": null, "raman_active": true, "kinetic_energy": "O 81%, W 19%"}, {"frequency_cm-1": 427, "symmetry": "B2u (∥ b)", "relative_intensity": 0, "raman_active": false, "kinetic_energy": "O 99%"}, {"frequency_cm-1": 427, "symmetry": "B3g", "relative_intensity": null, "raman_active": true, "kinetic_energy": "O 100%"}, {"frequency_cm-1": 428, "symmetry": "Au", "relative_intensity": null, "raman_active": false, "kinetic_energy": "O 100%"}, {"frequency_cm-1": 433, "symmetry": "B3u (∥ a)", "relative_intensity": 9, "raman_active": false, "kinetic_energy": "O 96%"}, {"frequency_cm-1": 433, "symmetry": "B1g", "relative_intensity": null, "raman_active": true, "kinetic_energy": "O 99%"}, {"frequency_cm-1": 436, "symmetry": "B2g", "relative_intensity": null, "raman_active": true, "kinetic_energy": "O 96%"}, {"frequency_cm-1": 437, "symmetry": "Ag", "relative_intensity": null, "raman_active": true, "kinetic_energy": "O 97%"}, {"frequency_cm-1": 438, "symmetry": "B2u (∥ b)", "relative_intensity": 6, "raman_active": false, "kinetic_energy": "O 99%"}, {"frequency_cm-1": 439, "symmetry": "B3g", "relative_intensity": null, "raman_active": true, "kinetic_energy": "O 99%"}, {"frequency_cm-1": 450, "symmetry": "B2g", "relative_intensity": null, "raman_active": true, "kinetic_energy": "O 98%"}, {"frequency_cm-1": 465, "symmetry": "B1g", "relative_intensity": null, "raman_active": true, "kinetic_energy": "O 100%"}, {"frequency_cm-1": 465, "symmetry": "Au", "relative_intensity": null, "raman_active": false, "kinetic_energy": "O 100%"}, {"frequency_cm-1": 511, "symmetry": "B3u (∥ a)", "relative_intensity": 51, "raman_active": false, "kinetic_energy": "O 99%"}, {"frequency_cm-1": 524, "symmetry": "B3g", "relative_intensity": null, "raman_active": true, "kinetic_energy": "O 98%"}, {"frequency_cm-1": 534, "symmetry": "B2u (∥ b)", "relative_intensity": 1, "raman_active": false, "kinetic_energy": "O 98%"}, {"frequency_cm-1": 540, "symmetry": "B1g", "relative_intensity": null, "raman_active": true, "kinetic_energy": "O 97%"}, {"frequency_cm-1": 549, "symmetry": "Au", "relative_intensity": null, "raman_active": false, "kinetic_energy": "O 98%"}, {"frequency_cm-1": 590, "symmetry": "B2g", "relative_intensity": null, "raman_active": true, "kinetic_energy": "O 94%"}, {"frequency_cm-1": 594, "symmetry": "B3g", "relative_intensity": null, "raman_active": true, "kinetic_energy": "O 96%", "motion": "stretches W–O"}, {"frequency_cm-1": 594, "symmetry": "B1g", "relative_intensity": null, "raman_active": true, "kinetic_energy": "O 96%", "motion": "stretches W–O"}, {"frequency_cm-1": 652, "symmetry": "B2u (∥ b)", "relative_intensity": 18, "raman_active": false, "kinetic_energy": "O 93%", "motion": "stretches W–O"}, {"frequency_cm-1": 654, "symmetry": "Au", "relative_intensity": null, "raman_active": false, "kinetic_energy": "O 93%", "motion": "stretches W–O"}, {"frequency_cm-1": 676, "symmetry": "B3u (∥ a)", "relative_intensity": 46, "raman_active": false, "kinetic_energy": "O 94%", "motion": "stretches W–O"}, {"frequency_cm-1": 696, "symmetry": "B3g", "relative_intensity": null, "raman_active": true, "kinetic_energy": "O 95%", "motion": "stretches W–O"}, {"frequency_cm-1": 697, "symmetry": "B1g", "relative_intensity": null, "raman_active": true, "kinetic_energy": "O 95%", "motion": "stretches W–O"}, {"frequency_cm-1": 712, "symmetry": "Au", "relative_intensity": null, "raman_active": false, "kinetic_energy": "O 96%", "motion": "stretches W–O"}, {"frequency_cm-1": 713, "symmetry": "B2u (∥ b)", "relative_intensity": 100, "raman_active": false, "kinetic_energy": "O 96%", "motion": "stretches W–O"}, {"frequency_cm-1": 736, "symmetry": "B1g", "relative_intensity": null, "raman_active": true, "kinetic_energy": "O 94%", "motion": "stretches W–O"}, {"frequency_cm-1": 736, "symmetry": "B3g", "relative_intensity": null, "raman_active": true, "kinetic_energy": "O 94%", "motion": "stretches W–O"}, {"frequency_cm-1": 738, "symmetry": "Ag", "relative_intensity": null, "raman_active": true, "kinetic_energy": "O 94%", "motion": "stretches W–O"}, {"frequency_cm-1": 738, "symmetry": "B2g", "relative_intensity": null, "raman_active": true, "kinetic_energy": "O 94%", "motion": "stretches W–O"}, {"frequency_cm-1": 738, "symmetry": "B1u (∥ c)", "relative_intensity": 60, "raman_active": false, "kinetic_energy": "O 94%", "motion": "stretches W–O"}, {"frequency_cm-1": 755, "symmetry": "B3u (∥ a)", "relative_intensity": 7, "raman_active": false, "kinetic_energy": "O 96%", "motion": "stretches W–O"}, {"frequency_cm-1": 796, "symmetry": "B1u (∥ c)", "relative_intensity": 11, "raman_active": false, "kinetic_energy": "O 94%", "motion": "stretches W–O"}, {"frequency_cm-1": 798, "symmetry": "Ag", "relative_intensity": null, "raman_active": true, "kinetic_energy": "O 95%", "motion": "stretches W–O"}, {"frequency_cm-1": 798, "symmetry": "B2g", "relative_intensity": null, "raman_active": true, "kinetic_energy": "O 95%", "motion": "stretches W–O"}, {"frequency_cm-1": 847, "symmetry": "B1u (∥ c)", "relative_intensity": 15, "raman_active": false, "kinetic_energy": "O 92%", "motion": "stretches W–O"}, {"frequency_cm-1": 847, "symmetry": "B3u (∥ a)", "relative_intensity": 0, "raman_active": false, "kinetic_energy": "O 92%", "motion": "stretches W–O"}, {"frequency_cm-1": 853, "symmetry": "Ag", "relative_intensity": null, "raman_active": true, "kinetic_energy": "O 91%", "motion": "stretches W–O"}, {"frequency_cm-1": 853, "symmetry": "B2g", "relative_intensity": null, "raman_active": true, "kinetic_energy": "O 91%", "motion": "stretches W–O"}, {"frequency_cm-1": 917, "symmetry": "B3u (∥ a)", "relative_intensity": 24, "raman_active": false, "kinetic_energy": "O 99%", "motion": "stretches W–O"}, {"frequency_cm-1": 962, "symmetry": "B1u (∥ c)", "relative_intensity": 0, "raman_active": false, "kinetic_energy": "O 97%", "motion": "stretches W–O"}, {"frequency_cm-1": 1010, "symmetry": "B2u (∥ b)", "relative_intensity": 0, "raman_active": false, "kinetic_energy": "O 98%", "motion": "stretches W–O"}, {"frequency_cm-1": 1010, "symmetry": "Au", "relative_intensity": null, "raman_active": false, "kinetic_energy": "O 98%", "motion": "stretches W–O"}, {"frequency_cm-1": 1025, "symmetry": "B3g", "relative_intensity": null, "raman_active": true, "kinetic_energy": "O 99%", "motion": "stretches W–O"}, {"frequency_cm-1": 1025, "symmetry": "B1g", "relative_intensity": null, "raman_active": true, "kinetic_energy": "O 99%", "motion": "stretches W–O"}]}, "ground_state": {"method": "r²SCAN", "program": "dft", "energy_above_hull_meV_per_atom": 0, "magnetic_order": "none"}, "notes_on_the_results": {"notes": ["The Born charges, as means over directions and each element's atoms, are 4.70 for Bi, 7.87 for W and −2.79 for O. A line's dipole needn't follow from the mean Born charges, since their principal values run from −7.50 to −0.98 for O.", "The remaining notes are on the crystal's structure and ground state.", "The crystal's relaxation began in space group Pna2_1 with 52 atoms in the primitive cell, and ended within 0.03 Å of the higher symmetry of space group Pbcn.", "Without spin–orbit coupling, a wide gap in r²SCAN of an oxide of Bi is typically within about 10% of the measured edge of absorption."]}, "run_times": {"this_property": ["r²SCAN DFPT Γ-point phonons, permittivity and Born charges with their ground state (52 atoms, 24 k-points, further k-points of its own for the field's response): 12 min on 16 vCPUs (AMD EPYC)."]}}